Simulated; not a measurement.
{"material": "amorphous SiO₂/largely crystalline HfO₂ with an oxide layer of Ca", "family": "dipole layers between amorphous silica and largely crystalline hafnia", "design": {"dopant": "Ca", "codopant": null, "share": 50}, "added_cations_1e14_per_cm2": {"Ca": 7.26}, "method": "Learned potentials made this structure. NEP89 quenched the two films, and PET-MAD relaxed them, and then, with every mass set to 25 u, melted the middle of the stack at 5000 K, held it at 3200 K for 4.5 ps, cooled it to 1400 K in 9 ps and then to 100 K, and relaxed it. r²SCAN at 500 eV (PAW, Γ point, dipole correction) then relaxed it for up to 12 steps, towards 0.12 eV/Å. Atoms tagged 0 stayed where the potentials put them, and those tagged 2 moved as one body. The undoped stacks' and crystalline oxides' values were calculated beforehand in the DFT code, with the same PAW files. A threshold shift is the vacuum step of a blank, which is the same stack with a layer of HfO₂, less this stack's.", "check_against_measurements": "This method missed its check: for six elements, differences between mean shifts were 0.32 V off, where 0.25 was allowed and predicting no change gives 0.44. That supports a large change's direction, and not its size. The other quantities are unchecked. No measured shift was compared for Ca.", "limits": "There is no silicon channel, gate metal or fixed charge, and the layer was put at the interface by hand. The potentials have no explicit long-range electrostatics. PET-MAD's energies favour large dipoles more than r²SCAN's do, so it probably exaggerates differences between layers. The slab's free faces can set its gap. The melt's height is fixed by an assumed volume for each oxide, which the added thickness mostly repeats.", "note": "This is one small glass. Its step scatters from glass to glass by 0.6 to 1.2 V, depending on the layer, so only the mean of many is a prediction. A state's shares are as the DFT code divides it among the atoms, and another division would give other shares.", "zero_of_the_shifts": "The blank only adds HfO₂ to HfO₂, which should shift nothing, yet its vacuum step lies 0.26 ± 0.05 V from that of the stack with no layer, for an unknown cause. So the zero of these shifts is unsure by about that much, and those from the blank were mostly more negative than the measured ones.", "threshold_shift_of_all_cells_V": {"mean": -0.842, "standard_error": 0.079, "cells": 128, "mean_from_the_stack_with_no_layer": -0.578}, "r2SCAN": {"vacuum_step_hafnia_less_silica_eV": -0.305, "slab_gap_eV": 4.378, "highest_filled_state_shares": {"O": 0.96, "Si": 0.0, "Hf": 0.04, "Ca": 0.0}, "lowest_empty_state_shares": {"O": 0.66, "Si": 0.12, "Hf": 0.05, "Ca": 0.17}, "threshold_shift_V": -1.385, "largest_force_left_eV_per_angstrom": 0.054, "dopants": {"Ca": {"effective_coordination_number": 4.44, "oxygen_bond_angstrom": 2.335, "share_of_its_oxygens_on_Si": 0.71, "share_of_its_oxygens_on_Hf": 0.42}}, "Si_O_Si_bridges": 40, "oxygens_on_one_Si": 16, "O_O_bonds": 0}, "structure_from_the_learned_potentials": {"cell_angstrom": [10.5, 10.5, 29.0], "elements": "O O O O O O O O O Si O O Si Si O Si Si Si O O O O O O O Si O O O O O Si O O O O O O O O O O Si Si Si O Si O O O Si O O O Si Si O O Si Si Si O Si O Si Si O O Si O Si Si O Hf O O O O O O O Hf Hf O O O Hf Hf O Hf O O O Hf Hf O Hf O O O Hf O O O O O O Hf O O O O Hf O O Hf O Hf Hf O O O O Hf O Hf O O O O O Hf O Hf Hf O Hf Hf O Hf O Hf O O Ca Ca O O O Ca O Ca Ca O Ca Ca O O Ca O", "tags": "1001000100101011101011011101100011011110001100100000001011101111101100002221211212211121211222111111121212112122211111221221121112222212212221221111111111111111", "positions_angstrom": [[1.966, 1.592, 10.667], [7.977, 2.748, 7.082], [0.426, 9.484, 7.665], [2.963, 5.51, 13.104], [2.584, 2.646, 5.955], [4.185, 0.449, 6.416], [9.515, 9.741, 5.478], [1.58, 5.696, 10.05], [2.039, 4.202, 7.981], [7.746, 1.691, 8.278], [10.038, 8.896, 12.457], [6.371, 1.012, 7.821], [2.775, 0.746, 9.544], [0.568, 9.525, 6.038], [5.315, 3.863, 13.798], [5.351, 5.196, 9.932], [1.565, 4.643, 13.32], [9.56, 9.828, 8.452], [6.676, 2.322, 12.217], [1.297, 8.131, 5.541], [8.487, 6.063, 10.423], [4.386, 0.947, 9.654], [8.597, 4.931, 5.841], [5.164, 9.31, 11.119], [7.58, 2.176, 9.79], [2.48, 1.817, 12.246], [0.085, 3.268, 6.453], [7.55, 6.301, 12.961], [5.929, 6.495, 10.732], [8.351, 9.051, 7.697], [9.152, 0.88, 8.282], [5.559, 10.349, 7.074], [4.103, 1.98, 12.383], [0.347, 5.378, 12.55], [2.138, 6.81, 7.717], [2.86, 9.615, 9.772], [9.745, 9.366, 9.975], [9.177, 3.002, 11.698], [1.783, 3.269, 12.414], [9.245, 4.48, 8.425], [2.243, 1.184, 8.107], [7.773, 6.522, 7.792], [7.362, 6.83, 11.466], [2.78, 7.71, 16.57], [9.147, 3.828, 6.916], [1.614, 5.299, 5.658], [5.276, 3.122, 12.35], [8.038, 7.598, 5.455], [1.598, 0.23, 5.705], [6.657, 4.666, 9.052], [1.607, 3.85, 6.463], [4.051, 5.562, 8.975], [10.165, 6.702, 6.821], [6.602, 9.758, 5.934], [8.002, 1.979, 11.344], [1.216, 6.734, 6.382], [2.151, 0.576, 13.165], [2.927, 6.632, 15.36], [4.581, 9.773, 9.758], [2.69, 1.112, 6.538], [6.228, 3.764, 15.233], [1.316, 4.219, 14.82], [8.949, 9.42, 11.43], [2.31, 8.082, 13.129], [3.3, 6.967, 13.767], [8.066, 5.465, 8.972], [4.979, 4.079, 11.066], [8.411, 0.433, 11.673], [8.619, 6.443, 6.419], [5.19, 9.317, 8.306], [2.451, 5.576, 8.729], [8.099, 9.102, 6.085], [5.557, 4.004, 21.727], [4.087, 7.504, 23.115], [2.791, 2.257, 23.49], [6.877, 7.407, 17.852], [5.234, 9.254, 23.54], [6.934, 5.723, 19.856], [9.473, 2.294, 19.802], [8.086, 4.005, 21.537], [9.421, 5.824, 19.716], [6.673, 5.754, 22.018], [1.423, 2.257, 22.015], [9.738, 4.049, 17.908], [2.04, 6.914, 17.782], [9.899, 7.438, 17.765], [1.424, 9.256, 22.012], [0.359, 5.72, 18.319], [10.485, 2.254, 23.541], [3.023, 0.42, 19.336], [6.954, 3.948, 17.997], [2.792, 9.258, 23.487], [2.79, 5.76, 23.489], [4.087, 0.504, 23.117], [8.314, 4.019, 19.467], [1.665, 2.318, 19.907], [3.076, 4.037, 19.433], [4.125, 2.242, 19.613], [9.725, 9.753, 15.753], [1.756, 3.978, 17.854], [5.746, 9.388, 17.852], [2.837, 7.506, 21.53], [1.742, 9.186, 19.808], [5.232, 5.753, 23.54], [1.839, 8.951, 16.211], [8.041, 5.757, 23.494], [6.898, 2.263, 19.889], [5.564, 2.254, 18.152], [0.307, 4.006, 21.728], [4.279, 9.205, 19.523], [0.308, 7.506, 21.727], [10.485, 9.256, 23.54], [9.338, 7.505, 23.12], [6.977, 9.277, 19.757], [6.948, 0.657, 17.896], [5.81, 5.618, 18.115], [9.429, 9.385, 19.218], [0.11, 9.56, 17.466], [4.086, 4.003, 23.118], [8.087, 0.505, 21.536], [9.521, 0.941, 17.671], [8.043, 2.257, 23.495], [8.088, 7.504, 21.536], [0.384, 2.341, 18.341], [4.402, 4.043, 17.871], [6.674, 2.256, 22.02], [4.235, 7.91, 17.275], [1.651, 5.704, 19.918], [5.876, 5.257, 15.919], [2.837, 0.506, 21.531], [5.559, 0.506, 21.728], [9.34, 0.504, 23.119], [0.308, 0.505, 21.724], [1.422, 5.757, 22.014], [3.104, 7.61, 19.496], [5.234, 2.254, 23.545], [6.675, 9.255, 22.017], [8.292, 0.587, 19.414], [5.561, 7.504, 21.727], [9.337, 4.005, 23.122], [8.042, 9.258, 23.493], [8.347, 7.601, 19.31], [2.834, 4.006, 21.534], [10.484, 5.756, 23.542], [8.892, 4.501, 13.411], [6.555, 7.347, 15.018], [1.534, 0.63, 17.914], [6.388, 9.418, 15.953], [5.521, 2.542, 16.058], [0.399, 3.837, 10.54], [7.753, 3.402, 14.935], [0.924, 7.363, 11.435], [7.897, 0.664, 15.848], [4.248, 5.904, 19.459], [4.161, 9.687, 12.962], [3.228, 4.225, 15.942], [7.696, 8.406, 11.328], [4.758, 7.603, 13.754], [0.808, 9.558, 14.167], [4.416, 0.513, 17.794]]}, "structure_after_r2SCAN": {"cell_angstrom": [10.5, 10.5, 29.0], "elements": "O O O O O O O O O Si O O Si Si O Si Si Si O O O O O O O Si O O O O O Si O O O O O O O O O O Si Si Si O Si O O O Si O O O Si Si O O Si Si Si O Si O Si Si O O Si O Si Si O Hf O O O O O O O Hf Hf O O O Hf Hf O Hf O O O Hf Hf O Hf O O O Hf O O O O O O Hf O O O O Hf O O Hf O Hf Hf O O O O Hf O Hf O O O O O Hf O Hf Hf O Hf Hf O Hf O Hf O O Ca Ca O O O Ca O Ca Ca O Ca Ca O O Ca O", "tags": "1001000100101011101011011101100011011110001100100000001011101111101100002221211212211121211222111111121212112122211111221221121112222212212221221111111111111111", "positions_angstrom": [[1.906, 1.554, 10.651], [7.977, 2.748, 7.082], [0.426, 9.484, 7.665], [2.828, 5.554, 13.084], [2.584, 2.646, 5.955], [4.185, 0.449, 6.416], [9.515, 9.741, 5.478], [1.558, 5.72, 10.028], [2.039, 4.202, 7.981], [7.746, 1.691, 8.278], [9.948, 8.862, 12.428], [6.371, 1.012, 7.821], [2.749, 0.732, 9.546], [0.568, 9.525, 6.038], [5.291, 4.008, 13.583], [5.34, 5.168, 9.916], [1.401, 4.731, 13.175], [9.56, 9.828, 8.452], [6.535, 2.188, 12.157], [1.297, 8.131, 5.541], [8.492, 6.045, 10.421], [4.359, 0.921, 9.678], [8.597, 4.931, 5.841], [5.072, 9.282, 11.15], [7.624, 2.213, 9.784], [2.364, 1.87, 12.219], [0.085, 3.268, 6.453], [7.589, 6.314, 12.987], [5.925, 6.41, 10.792], [8.351, 9.051, 7.697], [9.152, 0.88, 8.282], [5.559, 10.349, 7.074], [3.982, 2.023, 12.388], [0.223, 5.474, 12.367], [2.138, 6.81, 7.717], [2.824, 9.593, 9.725], [9.721, 9.336, 9.965], [9.046, 3.025, 11.833], [1.671, 3.338, 12.315], [9.245, 4.48, 8.425], [2.243, 1.184, 8.107], [7.773, 6.522, 7.792], [7.363, 6.794, 11.486], [2.519, 7.858, 16.437], [9.147, 3.828, 6.916], [1.614, 5.299, 5.658], [5.201, 3.101, 12.258], [8.038, 7.598, 5.455], [1.598, 0.23, 5.705], [6.657, 4.666, 9.052], [1.607, 3.85, 6.463], [4.051, 5.562, 8.975], [10.165, 6.702, 6.821], [6.602, 9.758, 5.934], [7.936, 1.975, 11.367], [1.216, 6.734, 6.382], [2.021, 0.673, 13.183], [2.667, 6.745, 15.26], [4.542, 9.745, 9.766], [2.69, 1.112, 6.538], [6.008, 3.923, 15.102], [0.951, 4.324, 14.643], [8.877, 9.398, 11.399], [2.232, 8.174, 13.026], [3.171, 7.041, 13.699], [8.066, 5.465, 8.972], [4.915, 3.978, 10.927], [8.368, 0.42, 11.631], [8.619, 6.443, 6.419], [5.19, 9.317, 8.306], [2.451, 5.576, 8.729], [8.099, 9.102, 6.085], [5.226, 4.241, 21.534], [3.756, 7.742, 22.921], [2.461, 2.495, 23.296], [6.615, 7.624, 17.605], [4.903, 9.491, 23.347], [6.617, 5.98, 19.651], [9.146, 2.526, 19.609], [7.756, 4.243, 21.344], [9.102, 6.057, 19.535], [6.343, 5.991, 21.825], [1.092, 2.495, 21.821], [9.417, 4.284, 17.726], [1.749, 7.101, 17.639], [9.607, 7.663, 17.586], [1.093, 9.493, 21.819], [0.041, 5.946, 18.15], [10.154, 2.491, 23.348], [2.716, 0.649, 19.146], [6.623, 4.171, 17.83], [2.462, 9.496, 23.294], [2.46, 5.998, 23.295], [3.756, 0.742, 22.924], [7.995, 4.251, 19.279], [1.338, 2.56, 19.716], [2.751, 4.282, 19.251], [3.799, 2.476, 19.408], [9.498, 9.94, 15.598], [1.442, 4.194, 17.656], [5.443, 9.631, 17.638], [2.506, 7.743, 21.337], [1.419, 9.414, 19.58], [4.901, 5.991, 23.347], [1.612, 9.125, 16.094], [7.711, 5.994, 23.3], [6.571, 2.479, 19.692], [5.243, 2.485, 17.97], [-0.024, 4.244, 21.535], [3.971, 9.444, 19.331], [-0.023, 7.744, 21.534], [10.155, 9.493, 23.347], [9.007, 7.743, 22.927], [6.655, 9.507, 19.532], [6.639, 0.898, 17.673], [5.492, 5.864, 17.934], [9.114, 9.613, 19.044], [-0.157, 9.782, 17.336], [3.755, 4.241, 22.925], [7.756, 0.743, 21.342], [9.224, 1.149, 17.497], [7.713, 2.495, 23.302], [7.758, 7.742, 21.342], [0.064, 2.571, 18.16], [4.086, 4.304, 17.7], [6.344, 2.494, 21.827], [3.975, 8.07, 17.131], [1.325, 5.913, 19.738], [5.717, 5.438, 15.739], [2.506, 0.744, 21.338], [5.228, 0.744, 21.534], [9.009, 0.742, 22.925], [-0.022, 0.743, 21.53], [1.092, 5.995, 21.821], [2.813, 7.844, 19.328], [4.903, 2.492, 23.351], [6.344, 9.493, 21.824], [7.968, 0.818, 19.218], [5.23, 7.742, 21.533], [9.006, 4.242, 22.928], [7.712, 9.496, 23.299], [8.034, 7.829, 19.116], [2.504, 4.244, 21.34], [10.154, 5.994, 23.349], [8.93, 4.532, 13.614], [6.477, 7.51, 14.96], [1.239, 0.873, 17.725], [6.052, 9.651, 15.72], [5.1, 2.81, 15.878], [0.172, 3.998, 10.546], [7.52, 3.396, 14.939], [0.911, 7.492, 11.299], [7.682, 0.892, 15.662], [3.941, 6.139, 19.306], [4.136, 9.778, 13.05], [2.919, 4.294, 15.8], [7.632, 8.38, 11.274], [4.641, 7.633, 13.731], [0.648, 9.66, 14.085], [4.106, 0.732, 17.598]]}, "run_times": ["melt and quench of 2 cells with the learned potential PET-MAD, 64 runs (160 atoms): 2,224 to 5,007 s each on 4 vCPUs (AMD EPYC, Intel Xeon).", "r²SCAN relaxation, 128 runs (160 atoms): 94 to 841 s each on 16 vCPUs (AMD EPYC, Intel Xeon).", "HSE06 single point, 4 runs (160 atoms): 440 to 697 s each on 16 vCPUs (AMD EPYC, Intel Xeon)."]}